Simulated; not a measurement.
{"formula": "LaAg2GaGe", "space_group": "P4/nmm", "property": "optical response and colour of a metal", "method": {"name": "r²SCAN", "program": "dft", "known_error": "In our tests on 21 metals, its reflectance near 633 nm missed the measured one by 4 percentage points in the median, but by 19 to 28 in copper, TiN and AuAl₂, and in an earlier test by 38 in VN."}, "notes": ["The spectrum is that of independent particles, without local fields or spin–orbit coupling. The free electrons' damping isn't calculated, but taken as 0.1 eV. The transitions between bands are smeared by 0.1 eV, and their lifetimes, which would smooth peaks and dips, are left out.", "A reflectance is a flat surface's at normal incidence, and the colour is that of its mirror reflection in daylight. They and ε are means over polarisations. The film is free-standing and has that mean ε, and the sunlight is AM1.5G. The sphere is far smaller than the wavelength, and a value for a range is a mean over photon energy.", "r²SCAN puts the filled d bands of Ag too high, so any transitions from them begin too low, in a true metal by some tenths of an eV. r²SCAN misplaces the f levels of La, so the transitions from or to them are unreliable.", "The lowest plasmon is taken as the first energy at which ε₁ rises through zero with an ε₂ under 2, or under 5 if that zero is sharp. The strongest peak of energy loss can lie far higher. Over 8 eV ε₁ often grazes zero, so the plasmon can be many eV wide, and another zero could have counted. Its energy hasn't been tested against measurement."], "values": {"unscreened_plasma_energy_of_free_electrons_eV": 4.66, "least_unscreened_plasma_energy_over_polarisations_eV": 4.03, "polarisation_of_plasmon_and_onset": "across c", "lowest_plasmon_eV": 12.2, "interband_onset_eV": null, "reflectance_percent": {"450 nm": 47, "550 nm": 50, "633 nm": 50, "650 nm": 51}, "permittivity_at_633_nm": {"ε1": -1.3, "ε2": 15}, "interband_ε2": {"0.5 eV": 71, "0.75 eV": 42, "1 eV": 22, "1.25 eV": 19, "1.5 eV": 16, "2 eV": 14, "3 eV": 11, "5 eV": 6.6}, "plasmonic_quality_−ε1/ε2_at_633_nm": 0.09, "colour_CIELAB": {"L*": 76, "a*": -1, "b*": 3, "C*": 3}, "sunlight_absorbed_by_an_opaque_piece_percent": 41, "daylight_through_a_10_nm_film_percent": 31, "width_of_hyperbolic_range_eV": 0.0, "absorption_of_a_small_sphere_in_water_um2_per_um3": {"400 to 700 nm": 19, "700 to 1350 nm": 7.3}, "mean_interband_ε2_from_800_to_2500_nm": 30}, "structure": {"origin_choice": 2, "cell": {"a": 4.376, "c": 10.996}, "sites": [["La", "2c", 0.25, 0.25, 0.2441], ["Ag", "2a", 0.75, 0.25, 0], ["Ag", "2c", 0.25, 0.25, 0.6301], ["Ga", "2b", 0.75, 0.25, 0.5], ["Ge", "2c", 0.25, 0.25, 0.8606]], "relaxed_in": "r²SCAN", "starting_structure": "a guess, made by putting other elements into a known structure and scaling its cell"}, "ground_state": {"method": "r²SCAN", "program": "dft", "energy_above_hull_meV_per_atom": 54, "magnetic_order": "none"}, "notes_on_the_results": {"notes": ["The free electrons' plasma energy is 4.66 eV (4.9 across c and 4.0 along c). The plasmon is given for light polarised across c, where the crystal conducts best. That polarisation's ε₁ first rises through zero at 3.51 eV, but with an ε₂ of 9.7 that is too damped to count as a plasmon. The lowest zero that is sharp, or has little loss, is the plasmon at 12.20 eV.", "For light polarised across c, the ε₂ of the transitions between bands is already over 1 at 0.3 eV, the lowest energy that is looked at, so no onset is given. A clear window, in which it stays under 1 just above the plasmon, is looked for only where the plasmon lies under 5 eV.", "At 633 nm, depending on the polarisation, it reflects 52% across c and 47% along c, a contrast of 5 points.", "The absorption of a small sphere of it in water has no strong, clear peak between 0.5 and 5 eV, but rises to 79 μm² per μm³ by 5 eV. The sphere's plasmon needs ε₁ near −3.5 and a small ε₂.", "From 2.38 eV to 3.22 eV, ε₁ is negative for one polarisation and positive for another, and that is the widest of several such stretches. But to count as hyperbolic it has to be larger in size than ε₂ in both, and no such range is 0.05 eV wide. Within that stretch it comes nearest at 2.79 eV, where ε is −1.7 + 12i across c and 1.7 + 12i along c."]}, "run_times": {"this_property": ["r²SCAN single point with independent-particle optics (10 atoms, 294 k-points, 147-point k-mesh for the optics, 163 bands, k·p interpolation between the k-points): 87 s on 4 vCPUs (AMD EPYC)."]}}